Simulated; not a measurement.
{"formula": "Cr2N", "space_group": "C2/m", "property": "relaxed structure and ground state", "method": {"name": "HSEsol", "program": "dft", "in_general": "The crystal is relaxed with density functional theory in a plane-wave PAW code, using HSEsol, a hybrid of PBEsol with a quarter of exact exchange at short range, with spin. DFT starts from a learned potential's guess (PET-MAD or PET-OMat) where that lies near the starting structure, and from the starting structure too where the guess goes far. A few collinear magnetic orders are tried wherever a moment survives, and the relaxation keeps the starting symmetry unless such an order lowers it. All this is at 0 K, for perfectly ordered crystals, without zero-point energy, spin–orbit coupling, a Hubbard U or long-range dispersion forces. Here r²SCAN relaxes each crystal first and searches its magnetic orders. HSEsol then relaxes it again on a coarser k-mesh, and its energy is corrected to the usual mesh by the change that r²SCAN shows between the two. In HSE06, where we tested it, that leaves an error of about 2 meV per atom in an insulator, and up to 20 in a metal. Where both functionals give a crystal no moments and a gap of over 0.15 eV, and r²SCAN shows that the coarser mesh displaces its structure, that is corrected in the same way.", "caveats": ["HSEsol keeps HSE06's screening length, which HSE06's authors chose partly by its agreement with 13 solids' measured band gaps."]}, "notes": ["HSEsol began from r²SCAN's result, and ran on a coarser k-mesh. Its energy is corrected to the usual mesh by the change that r²SCAN shows between the two, which in a metal leaves it uncertain by 5 to 20 meV per atom."], "caution": "Some of these results are doubtful; see the notes after them.", "values": {"volume_Å3_per_atom": 10.46, "density_g_per_cm3": 6.24, "formation_energy_eV_per_atom": -0.376, "band_gap_eV": 0.0, "magnetic_order": "ferrimagnetic", "net_spin_moment_μB_per_formula_unit": 0.11, "largest_atomic_spin_moment_μB": 2.42}, "structure": {"cell": {"a": 4.926, "b": 8.43, "c": 4.534, "beta": 90.98}, "sites": [["Cr", "4i", 0.3236, 0, 0.267], ["Cr", "8j", 0.1749, 0.1663, 0.7618], ["N", "2a", 0, 0, 0], ["N", "4h", 0, 0.3301, 0.5]], "relaxed_in": "HSEsol", "starting_structure": "a measured one from the Crystallography Open Database", "before_relaxation": {"space_group": "P-31m", "cell": {"a": 4.811, "c": 4.477}, "sites": [["Cr", "6k", 0.333, 0, 0.2491], ["N", "1a", 0, 0, 0], ["N", "2d", "1/3", "2/3", 0.5]]}}, "measured": ["Measured at an unlisted temperature, in space group P-31m: a = 4.811 Å and c = 4.477 Å (Cabana et al., Inorganic Chemistry, 2004; COD 4311894). The relaxed volume is 4.9% larger. The relaxed crystal is less symmetric than the measured one: its cell's shape differs by strains of up to 1.2%, and its atoms are displaced by up to 0.09 Å."], "notes_on_the_results": {"notes": ["Relaxed Cr₂N: space group C2/m, 9 atoms in the primitive cell, 10.46 Å³ per atom, 6.24 g/cm³", "The crystal began in space group P-31m with 9 atoms in the primitive cell, and lost some of that symmetry.", "Neighbours: Cr1 has 3 N (2 at 1.97 and 1 at 1.99 Å) and 12 Cr at 2.71 to 3.00 Å. Cr2 has 3 N (1 at 1.98 and 2 at 2.01 Å) and 12 Cr at 2.67 to 2.91 Å. N1 has 6 Cr (4 at 1.98 and 2 at 1.99 Å) [NCr₆ octahedron]. N2 has 6 Cr (2 at 1.97 and 4 at 2.01 Å) [NCr₆ octahedron, angles 87 to 93°].", "Formation energy: −0.376 eV per atom, from antiferromagnetic bcc Cr (space group Im-3m) and N₂ molecules.", "Magnetism: ferrimagnetic, with a net moment of 0.11 μB per formula unit (μ₀M = 0.041 T). Spins are opposed in all of the Cr2–Cr2 pairs at 2.67 Å and in none of the Cr1–Cr1 pairs at 2.71 Å. The pairs that N bridges at over 140° are Cr–N–Cr at 3.97 Å (176 to 180°) and 4.02 Å (178 to 179°), all parallel. The moments within atomic spheres, whose radii are about 0.4 of each atom's shortest bond and so grow with it, are Cr2 2.42 and −2.39; Cr1 2.33 and −2.13; N1 ±0.17; N2 ±0.12 μB. r²SCAN searched the magnetic orders from 29 collinear starts, and its best with opposed spins was then relaxed in HSEsol, as were parallel spins. In HSEsol it lies 555 meV per Cr below them, give or take 30 on these k-meshes. In r²SCAN itself, the best order with opposed spins lies 217 meV per Cr below parallel spins.", "r²SCAN had relaxed the crystal to 10.27 Å³ per atom.", "Band gap (HSEsol): none, so it is a metal. The run keeps the crystal's symmetry, so it would miss a gap that needs orbitals or charges to order."]}, "run_times": {"this_calculation": ["r²SCAN single point, 8 runs (9 atoms): from 9 s (150 k-points, spin-polarised) to 37 s (8×8×8 k-mesh, spin-polarised, light settings) on 4 vCPUs, summing to 3.1 min.", "r²SCAN single point, 28 runs (spin-polarised): from 4 s (18 atoms, 256 k-points, light settings) to 38 s (9 atoms, 8×8×8 k-mesh, light settings) on 16 vCPUs, summing to 5.8 min.", "r²SCAN relaxation, 9 runs (spin-polarised): from 6 s (9 atoms, 8×8×8 k-mesh, 6 steps) to 43 s (18 atoms, 320 k-points, 8 steps) on 16 vCPUs, summing to 2.7 min.", "r²SCAN single point, 2 runs (9 atoms, 8×8×8 k-mesh, spin-polarised, light settings): 96 s to 1.8 min each on 16 vCPUs (AMD EPYC).", "r²SCAN single point (9 atoms, 8×8×8 k-mesh, spin-polarised, light settings): 1.9 min on 4 vCPUs (Intel Xeon).", "HSEsol single point, 8 runs (spin-polarised): from 2.5 min (9 atoms, 192 k-points) to 30 min (18 atoms, 96 k-points) on 16 vCPUs (AMD EPYC), summing to 90 min.", "PBEsol+U single point, 16 runs (spin-polarised): from 6 s (9 atoms, 36 k-points) to 34 s (18 atoms, 18 k-points) on 4 vCPUs, summing to 4.3 min.", "PBEsol+U search for the lowest filling of the orbitals, 4 runs (spin-polarised, light settings): from 8 s to 27 s (both of those: 18 atoms, 18 k-points) on 4 vCPUs (AMD EPYC), summing to 88 s.", "HSEsol relaxation, 2 runs (18 atoms, 96 k-points, spin-polarised): 45 min (6 steps) and 79 min (16 steps) on 16 vCPUs (AMD EPYC).", "Together these used 61 vCPU-hours."]}}